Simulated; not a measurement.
{"formula": "HfO2", "crystal": "monoclinic HfO2", "space_group": "P2_1/c", "property": "how much a point defect lowers the lattice thermal conductivity", "of": {"defect": "In on Hf's site", "site": "4e (0.2237, 0.0417, 0.2922)", "charge": -1, "unpaired_electrons": 0, "guest's_distance_from_that_site_in_r²SCAN_Å": 0.05, "masses_amu": {"In": 114.8, "Hf": 178.5}, "1e20_per_cm3_as_percent_of_the_atoms": 0.11}, "series": ["Defects on Hf's site in monoclinic HfO2, at a charge of −1, as scatterers of heat", "In on Hf's site in monoclinic HfO2, at each charge, as a scatterer of heat", "In on Hf's site in different crystals, at a charge of −1, as a scatterer of heat"], "method": {"programs": "VASP 6.6.1 for the forces, phono3py 4.13 for three-phonon scattering and the Boltzmann equation, FourPhonon 1.3 for four-phonon scattering, and our own scripts for the sum over the three lowest branches, isotope scattering (by Tamura's formula), relaxations, force constants and T-matrix", "steps": ["The defect's spin and starting structure were taken from a separate search of ours in VASP, among several structures. By that search's energies in r²SCAN, set against HSE06's band edges, this is its stable charge for Fermi levels from 0.85 to 5.68 eV above the valence-band top, in a gap of 5.68 eV.", "It was relaxed in r²SCAN in supercells of 72 and 144 sites, and from r²SCAN's structure in HSE06 and in PBEsol in 72, each at that method's own lattice constants, in a uniform background charge. Its distances and stretching constants are given for the large supercell in r²SCAN, and for the small one in the other two.", "In each of those, force constants were calculated for the guest and its first neighbours, and for any far-moved or spin-bearing atoms and their neighbours, by moves of ±0.02 Å, with symmetry used for equivalent atoms. In r²SCAN's small supercell that was done for the nearest 14 atoms, out to about the second neighbours, and every method takes the outer ones' part from there. HSE06 and PBEsol take the change from the small supercell to the large one from r²SCAN. Further out, to about 9 Å, the change in the force constants comes from the defect's strain and the pure crystal's third-order constants.", "Each phonon's rate of scattering is the T-matrix's, which holds to all orders for one defect in an endless crystal (after Mingo and others, 2010). It's averaged over the defect's orientations, multiplied by the concentration, and added to the phonon's other rates. A rate that is given for a frequency is a weighted mean over the phonons within about 12% of it, each scaled to it as the fourth power (or within about 20% and as the square, for the pure crystal's). So near a sharp resonance it can be far from the rate at that very frequency. Mass and bonds interfere, so their separate parts don't add up to the whole. A resonance here is a frequency at which one scattering channel's phase shift rises through an odd multiple of π/2, where that channel scatters as strongly as it can. It may be sharp or very broad, and is counted only if the shift goes on by at least 0.1π before it falls back. The shifts are found with the crystal's spectrum smoothed over about 0.2% of its highest frequency, so a resonance that needs a sharper feature of that spectrum, such as a flat band's edge, isn't counted. In 200 tests on coarser grids of frequencies and wavevectors, 96% gave the same result within 3%. In the others the lowest resonance moved by up to 60%, or was found on only one grid.", "The pure crystal was relaxed in each method, at 0 K and with no thermal expansion. HSE06's was relaxed in r²SCAN with the hybrid's change in the forces and stress added, as found in a supercell of 72 atoms.", "Its harmonic force constants come from moving each atom by ±0.02 Å, in r²SCAN in a supercell of 144 atoms. HSE06's and PBEsol's are those, plus the method's own difference from r²SCAN in 72 atoms. Each supercell has one k-point, away from Γ, and a cutoff of 420 eV. The dipoles' long-range part has VASP's Born charges in PBEsol, and the electronic permittivity in r²SCAN from our DFT code. It's multiplied by 1.03 in HSE06 and 0.92 in PBEsol, as fitted to their distant force constants.", "Its third- and fourth-order constants were fitted to the forces in small, randomly shaken supercells, in r²SCAN and in PBEsol. HSE06 has no fit of its own. It takes r²SCAN's, with the third order multiplied by 1.02, the ratio of the two methods' cubic forces in one shaken supercell.", "The conductivity is the lattice's alone, with three-phonon, four-phonon and natural isotope scattering, and is a mean over directions unless one is named. Relaxation times were summed over a mesh of 2,197 wavevectors, except in the three lowest branches, which our own script summed over 6,000 distinct ones that crowd towards Γ. There the three- and four-phonon rates are interpolated, with the three-phonon ones near Γ calculated on meshes two and four times as fine. For longer waves than were calculated, both are taken to fall as the square of the frequency. What the full solution of the Boltzmann equation adds to the relaxation times' result was taken from a mesh of 125 wavevectors, and the tunnelling between branches was added."], "known_error": "This method missed our pass mark against measurements at 300 K. For 11 impurities that give few free carriers, r²SCAN's added thermal resistivity is typically off by a factor of 1.6, either way, where the mark was 1.5. The worst three are off by 2.5 to 3, and the conductivity itself typically by 22%. Of 21 pairs of their samples that differ clearly, 15 are in the right order. A twelfth impurity gave no result. No oxide is in that check. It's much worse for dopants that give free carriers. For five in Si, 3C-SiC and GaN, the measured added resistivity is typically four times r²SCAN's, and can be far more, probably because the carriers' own scattering is left out. So these values aren't those of a crystal with that many free carriers. The change in the force constants is cut off beyond the nearest atoms, in every method alike. Against r²SCAN's own forces for a frozen sound wave, on ten dopants, that put the bonds' part of the scattering off by about 10% in the middle of the acoustic band, and by a typical factor of 1.5 (2.7 at worst) at the lowest frequencies tested, either way. Against published calculations of 12 defects, r²SCAN's added resistivity is within 40% for nine. For three shallow dopants it's about two to four times smaller than theirs, which we haven't explained."}, "results": {"r²SCAN": {"mean_conductivity_at_300_K_without_free_carriers_W_per_m_K": {"pure": 13.1, "1e17 per cm³": 13.1, "1e18 per cm³": 13.1, "1e19 per cm³": 13.0, "1e20 per cm³": 12.5, "1e21 per cm³": 9.38}, "defects_per_cm3_that_lower_it_by": {"a tenth": 2.3e+20, "half": "over 1e21"}, "with_1e20_defects_per_cm3": {"fall_at_300_K_percent": 4.7, "added_thermal_resistivity_at_300_K_m_K_per_kW": 3.8, "conductivity_at_300_K_with_part_of_the_scattering_W_per_m_K": {"the change of mass alone": 12.8, "the change of the bonds alone": 12.4}, "other_conductivities_W_per_m_K": {"along a, at 300 K": {"pure": 13.1, "with_defects": 12.5}, "along b, at 300 K": {"pure": 14.9, "with_defects": 14.2}, "across a and b, at 300 K": {"pure": 11.2, "with_defects": 10.7}, "at 200 K": {"pure": 21.7, "with_defects": 19.9}, "at 400 K": {"pure": 9.51, "with_defects": 9.21}, "at 600 K": {"pure": 6.32, "with_defects": 6.2}, "with boundaries that limit free paths to 20 nm, at 300 K": {"pure": 5.41, "with_defects": 5.21}, "with boundaries that limit free paths to 100 nm, at 300 K": {"pure": 8.42, "with_defects": 8.01}, "with boundaries that limit free paths to 1000 nm, at 300 K": {"pure": 11.4, "with_defects": 10.8}}, "below_which_half_of_the_heat_is_carried_by_relaxation_times_at_300_K": {"frequency_THz": {"pure": 2.3}, "free_path_nm": {"pure": 41}}, "mean_scattering_rates_of_phonons_at_300_K_per_ns": {"1.5 THz": {"by_the_defects": 1.0, "by_their_mass_alone": 0.15, "by_their_bonds_alone": 1.0, "in_the_pure_crystal": 40}, "2 THz": {"by_the_defects": 3.1, "by_their_mass_alone": 0.53, "by_their_bonds_alone": 3.5, "in_the_pure_crystal": 61}, "3 THz": {"by_the_defects": 12, "by_their_mass_alone": 3.9, "by_their_bonds_alone": 18, "in_the_pure_crystal": 120}, "4 THz": {"by_the_defects": 23, "by_their_mass_alone": 16, "by_their_bonds_alone": 20, "in_the_pure_crystal": 180}, "6 THz": {"by_the_defects": 18, "by_their_mass_alone": 26, "by_their_bonds_alone": 31, "in_the_pure_crystal": 330}, "8 THz": {"by_the_defects": 42, "by_their_mass_alone": 37, "by_their_bonds_alone": 45, "in_the_pure_crystal": 670}}}, "lowest_resonance": "none up to 8.4 THz, below which over 90% of the pure crystal's heat is carried", "the_guest's_neighbours": [{"to": "1 O", "distance_Å": 2.1, "stretching_constant_eV_per_Å2": 7.4}, {"to": "1 O", "distance_Å": 2.11, "stretching_constant_eV_per_Å2": 6.5}, {"to": "1 O", "distance_Å": 2.17, "stretching_constant_eV_per_Å2": 4.3}, {"to": "1 O", "distance_Å": 2.22, "stretching_constant_eV_per_Å2": 3.2}, {"to": "1 O", "distance_Å": 2.26, "stretching_constant_eV_per_Å2": 2.3}, {"to": "1 O", "distance_Å": 2.27, "stretching_constant_eV_per_Å2": 1.6}, {"to": "1 O", "distance_Å": 2.37, "stretching_constant_eV_per_Å2": 0.2}], "Hf's_neighbours_in_the_pure_crystal": [{"to": "1 O", "distance_Å": 2.03, "stretching_constant_eV_per_Å2": 7.6}, {"to": "1 O", "distance_Å": 2.04, "stretching_constant_eV_per_Å2": 6.7}, {"to": "2 O", "distance_Å": 2.13, "stretching_constant_eV_per_Å2": 4.0}, {"to": "1 O", "distance_Å": 2.15, "stretching_constant_eV_per_Å2": 3.6}, {"to": "1 O", "distance_Å": 2.22, "stretching_constant_eV_per_Å2": 0.2}, {"to": "1 O", "distance_Å": 2.24, "stretching_constant_eV_per_Å2": 1.1}], "principal_stiffnesses_against_moving_that_atom_alone_eV_per_Å2": {"In": [15.0, 17.9, 19.8], "Hf in the pure crystal": [23.6, 24.7, 25.1]}}, "HSE06": {"mean_conductivity_at_300_K_without_free_carriers_W_per_m_K": {"pure": 13.0, "1e17 per cm³": 13.0, "1e18 per cm³": 13.0, "1e19 per cm³": 13.0, "1e20 per cm³": 12.4, "1e21 per cm³": 9.3}, "defects_per_cm3_that_lower_it_by": {"a tenth": 2.3e+20, "half": "over 1e21"}, "with_1e20_defects_per_cm3": {"fall_at_300_K_percent": 4.8, "added_thermal_resistivity_at_300_K_m_K_per_kW": 3.9, "conductivity_at_300_K_with_part_of_the_scattering_W_per_m_K": {"the change of mass alone": 12.8, "the change of the bonds alone": 12.3}, "other_conductivities_W_per_m_K": {"along a, at 300 K": {"pure": 13.2, "with_defects": 12.5}, "along b, at 300 K": {"pure": 14.6, "with_defects": 13.8}, "across a and b, at 300 K": {"pure": 11.4, "with_defects": 10.9}, "at 200 K": {"pure": 21.7, "with_defects": 19.8}, "at 400 K": {"pure": 9.49, "with_defects": 9.18}, "at 600 K": {"pure": 6.31, "with_defects": 6.19}, "with boundaries that limit free paths to 20 nm, at 300 K": {"pure": 5.4, "with_defects": 5.19}, "with boundaries that limit free paths to 100 nm, at 300 K": {"pure": 8.4, "with_defects": 7.98}, "with boundaries that limit free paths to 1000 nm, at 300 K": {"pure": 11.3, "with_defects": 10.7}}, "below_which_half_of_the_heat_is_carried_by_relaxation_times_at_300_K": {"frequency_THz": {"pure": 2.3}, "free_path_nm": {"pure": 41}}, "mean_scattering_rates_of_phonons_at_300_K_per_ns": {"1.5 THz": {"by_the_defects": 1.0, "by_their_mass_alone": 0.15, "by_their_bonds_alone": 1.1, "in_the_pure_crystal": 40}, "2 THz": {"by_the_defects": 3.3, "by_their_mass_alone": 0.51, "by_their_bonds_alone": 3.9, "in_the_pure_crystal": 61}, "3 THz": {"by_the_defects": 13, "by_their_mass_alone": 3.9, "by_their_bonds_alone": 20, "in_the_pure_crystal": 120}, "4 THz": {"by_the_defects": 22, "by_their_mass_alone": 16, "by_their_bonds_alone": 21, "in_the_pure_crystal": 190}, "6 THz": {"by_the_defects": 17, "by_their_mass_alone": 25, "by_their_bonds_alone": 30, "in_the_pure_crystal": 330}, "8 THz": {"by_the_defects": 46, "by_their_mass_alone": 39, "by_their_bonds_alone": 48, "in_the_pure_crystal": 670}}}, "lowest_resonance": "none up to 8.5 THz, below which over 90% of the pure crystal's heat is carried", "the_guest's_neighbours": [{"to": "1 O", "distance_Å": 2.09, "stretching_constant_eV_per_Å2": 7.4}, {"to": "1 O", "distance_Å": 2.11, "stretching_constant_eV_per_Å2": 6.4}, {"to": "1 O", "distance_Å": 2.17, "stretching_constant_eV_per_Å2": 4.3}, {"to": "1 O", "distance_Å": 2.21, "stretching_constant_eV_per_Å2": 3.3}, {"to": "1 O", "distance_Å": 2.24, "stretching_constant_eV_per_Å2": 2.3}, {"to": "1 O", "distance_Å": 2.27, "stretching_constant_eV_per_Å2": 1.2}, {"to": "1 O", "distance_Å": 2.38, "stretching_constant_eV_per_Å2": -0.1}], "Hf's_neighbours_in_the_pure_crystal": [{"to": "1 O", "distance_Å": 2.03, "stretching_constant_eV_per_Å2": 7.2}, {"to": "1 O", "distance_Å": 2.04, "stretching_constant_eV_per_Å2": 6.5}, {"to": "2 O", "distance_Å": 2.12, "stretching_constant_eV_per_Å2": 4.0}, {"to": "1 O", "distance_Å": 2.15, "stretching_constant_eV_per_Å2": 3.6}, {"to": "1 O", "distance_Å": 2.22, "stretching_constant_eV_per_Å2": -0.2}, {"to": "1 O", "distance_Å": 2.23, "stretching_constant_eV_per_Å2": 1.0}], "principal_stiffnesses_against_moving_that_atom_alone_eV_per_Å2": {"In": [15.0, 17.7, 19.7], "Hf in the pure crystal": [24.0, 25.2, 25.5]}}, "PBEsol": {"mean_conductivity_at_300_K_without_free_carriers_W_per_m_K": {"pure": 13.2, "1e17 per cm³": 13.2, "1e18 per cm³": 13.2, "1e19 per cm³": 13.1, "1e20 per cm³": 12.5, "1e21 per cm³": 9.23}, "defects_per_cm3_that_lower_it_by": {"a tenth": 2.1e+20, "half": "over 1e21"}, "with_1e20_defects_per_cm3": {"fall_at_300_K_percent": 5.2, "added_thermal_resistivity_at_300_K_m_K_per_kW": 4.1, "conductivity_at_300_K_with_part_of_the_scattering_W_per_m_K": {"the change of mass alone": 12.9, "the change of the bonds alone": 12.4}, "other_conductivities_W_per_m_K": {"along a, at 300 K": {"pure": 13.0, "with_defects": 12.3}, "along b, at 300 K": {"pure": 15.4, "with_defects": 14.5}, "across a and b, at 300 K": {"pure": 11.3, "with_defects": 10.7}, "at 200 K": {"pure": 22.2, "with_defects": 20.2}, "at 400 K": {"pure": 9.56, "with_defects": 9.22}, "at 600 K": {"pure": 6.33, "with_defects": 6.2}, "with boundaries that limit free paths to 20 nm, at 300 K": {"pure": 5.37, "with_defects": 5.15}, "with boundaries that limit free paths to 100 nm, at 300 K": {"pure": 8.44, "with_defects": 7.99}, "with boundaries that limit free paths to 1000 nm, at 300 K": {"pure": 11.4, "with_defects": 10.8}}, "below_which_half_of_the_heat_is_carried_by_relaxation_times_at_300_K": {"frequency_THz": {"pure": 2.3}, "free_path_nm": {"pure": 42}}, "mean_scattering_rates_of_phonons_at_300_K_per_ns": {"1.5 THz": {"by_the_defects": 1.2, "by_their_mass_alone": 0.16, "by_their_bonds_alone": 1.2, "in_the_pure_crystal": 40}, "2 THz": {"by_the_defects": 3.8, "by_their_mass_alone": 0.55, "by_their_bonds_alone": 4.4, "in_the_pure_crystal": 60}, "3 THz": {"by_the_defects": 13, "by_their_mass_alone": 3.9, "by_their_bonds_alone": 21, "in_the_pure_crystal": 120}, "4 THz": {"by_the_defects": 22, "by_their_mass_alone": 16, "by_their_bonds_alone": 24, "in_the_pure_crystal": 180}, "6 THz": {"by_the_defects": 19, "by_their_mass_alone": 28, "by_their_bonds_alone": 35, "in_the_pure_crystal": 320}, "8 THz": {"by_the_defects": 43, "by_their_mass_alone": 33, "by_their_bonds_alone": 46, "in_the_pure_crystal": 670}}}, "lowest_resonance": "none up to 7.9 THz, below which over 90% of the pure crystal's heat is carried", "the_guest's_neighbours": [{"to": "1 O", "distance_Å": 2.09, "stretching_constant_eV_per_Å2": 7.3}, {"to": "1 O", "distance_Å": 2.11, "stretching_constant_eV_per_Å2": 6.3}, {"to": "1 O", "distance_Å": 2.17, "stretching_constant_eV_per_Å2": 4.3}, {"to": "1 O", "distance_Å": 2.22, "stretching_constant_eV_per_Å2": 3.2}, {"to": "1 O", "distance_Å": 2.25, "stretching_constant_eV_per_Å2": 2.2}, {"to": "1 O", "distance_Å": 2.26, "stretching_constant_eV_per_Å2": 1.6}, {"to": "1 O", "distance_Å": 2.35, "stretching_constant_eV_per_Å2": 0.4}], "Hf's_neighbours_in_the_pure_crystal": [{"to": "1 O", "distance_Å": 2.03, "stretching_constant_eV_per_Å2": 7.2}, {"to": "1 O", "distance_Å": 2.04, "stretching_constant_eV_per_Å2": 6.7}, {"to": "2 O", "distance_Å": 2.13, "stretching_constant_eV_per_Å2": 4.1}, {"to": "1 O", "distance_Å": 2.15, "stretching_constant_eV_per_Å2": 3.5}, {"to": "1 O", "distance_Å": 2.22, "stretching_constant_eV_per_Å2": 0.3}, {"to": "1 O", "distance_Å": 2.22, "stretching_constant_eV_per_Å2": 1.7}], "principal_stiffnesses_against_moving_that_atom_alone_eV_per_Å2": {"In": [14.3, 17.1, 18.8], "Hf in the pure crystal": [23.0, 24.4, 24.5]}}}, "agreement": "At 300 K, 1e20 of these defects per cm³ lower the mean conductivity by 4.7% in r²SCAN, 4.8% in HSE06 and 5.2% in PBEsol. So the methods agree closely on the added resistivity, whose largest value is 1.10 times the smallest. Beside that of the Hf that it replaces, the guest's mean stiffness is 28% lower in r²SCAN, 30% lower in HSE06 and 30% lower in PBEsol. In every method the change of the bonds alone scatters more than that of mass. None of them has a resonance in the range that was searched.", "structure": {"host": {"cell_in_Å": {"r²SCAN": {"a": 5.09, "b": 5.158, "c": 5.266, "β": 99.473}, "HSE06": {"a": 5.091, "b": 5.147, "c": 5.263, "β": 99.523}, "PBEsol": {"a": 5.075, "b": 5.156, "c": 5.243, "β": 99.625}}, "sites_in_r²SCAN": [["Hf", "4e", 0.2237, 0.0417, 0.2922], ["O", "4e", 0.0523, 0.7422, 0.5209], ["O", "4e", 0.4295, 0.1655, 0.6568]], "starting_structure": "a measured one from the Crystallography Open Database"}, "the_guest's_place_in_r²SCAN_as_fractions_of_the_cell": [0.227, 0.033, 0.293], "nearby_atoms_in_r²SCAN_in_Å_from_the_guest_with_x_along_a_and_y_in_the_plane_of_a_and_b": [["In", 0.0, 0.0, 0.0], ["O", 1.8, -1.04, 0.28], ["O", 1.14, 1.62, -0.73], ["O", -0.69, -1.45, -1.46], ["O", 0.74, 0.69, 1.98], ["O", -1.64, 1.18, 1.01], ["O", -1.13, -1.56, 1.2], ["O", -1.21, 1.13, -1.7], ["Hf", 2.44, -0.39, 2.16], ["Hf", -2.23, -2.53, -0.45], ["Hf", -0.45, 2.18, 2.59], ["Hf", 0.41, 2.18, -2.6], ["Hf", -2.64, -0.38, 2.15], ["Hf", -2.2, 2.6, -0.44]]}, "notes": {"on all the methods": ["These values are for this defect alone, spread at random, with no clusters or precipitates. The higher concentrations may be far more than the crystal can dissolve.", "A charged defect comes with free carriers or with other defects that balance its charge, and their own scattering is left out, as is any heat that carriers conduct. For a shallow dopant, the free carriers can scatter more than the dopant does.", "The charge's pull on the ions is included only within the supercell. In 16 tests in r²SCAN, carrying it on to 11 Å by Coulomb's law typically raised the added resistivity by about 10% (from −4 to +21%), so it's probably a little low here, unless other charges screen that pull. The rates at the lowest frequencies typically rose by half, and at most nearly threefold, while some others fell. In 56 more tests it moved the lowest resonance by over 10% in about a tenth, and at most by a factor of two.", "Spin–orbit coupling is left out.", "In r²SCAN, the added resistivity at 1e20 per cm³ changes by 0.71% without the finest mesh of wavevectors, by relaxation times, and by 2.8% if the second neighbours' own force constants come from the strain alone.", "One of the pure crystal's shear moduli can be found from its long waves in two ways, which elasticity requires to agree. As speeds of sound, they differ by 9% in r²SCAN, probably from errors in the supercell's most distant force constants. ", "The fit of r²SCAN's third-order constants leaves 9.4% of the cubic forces unexplained, against 3 to 6% in most of our crystals, so the pure crystal's scattering is less sure.", "The pure crystal's own force constants and scattering rates were calculated once beforehand, in 731 core-hours, which the runs below leave out.", "VASP prints its BRMIX warning once in a charged cell's first, rough run, since that starts from neutral atoms' density. That one is harmless."]}, "run_times": ["r²SCAN relaxation in VASP (72 atoms): 563 s on 16 vCPUs (Intel Xeon).", "r²SCAN force constants in VASP, 3 runs (72 atoms): 1,592 to 2,372 s each on 16 vCPUs (AMD EPYC, Intel Xeon).", "the change in the force constants, and the supercell's stability, 4 runs: 1 to 3 s each on 4 vCPUs (AMD EPYC, Intel Xeon).", "r²SCAN relaxation in VASP (144 atoms): 1,342 s on 32 vCPUs (AMD EPYC).", "r²SCAN force constants in VASP, 4 runs (144 atoms): 1,849 to 3,182 s each on 32 vCPUs (AMD EPYC, Intel Xeon).", "the T-matrix, and the Boltzmann equation in phono3py, 3 runs: 163 to 220 s each on 16 vCPUs (AMD EPYC, Intel Xeon).", "the scattering's phase shifts, for any resonances, 3 runs: 66 to 75 s each on 16 vCPUs (AMD EPYC).", "HSE06 relaxation in VASP (72 atoms): 844 s on 16 vCPUs (AMD EPYC).", "HSE06 force constants in VASP, 8 runs (72 atoms): 1,929 to 2,878 s each on 16 vCPUs (AMD EPYC, Intel Xeon).", "PBEsol relaxation in VASP (72 atoms): 110 s on 16 vCPUs (AMD EPYC).", "PBEsol force constants in VASP (72 atoms): 1,320 s on 16 vCPUs (AMD EPYC)."]}